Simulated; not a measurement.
{"formula": "Ti5Sn3", "space_group": "P6_3/mcm", "property": "lattice thermal conductivity", "of": {"temperature_K": 600}, "method": {"name": "the phonons' Boltzmann equation with three-phonon, four-phonon and isotope scattering but none by electrons, and wave-like tunnelling between branches, on forces from r²SCAN", "program": "The DFT code, phono3py 4.13 and FourPhonon 1.3, with our own scripts for the force constants", "known_error": "In our test on six metals, against the lattice's part in published calculations that have the electrons' scattering, three came within 15% and three were about 2 to 4 times too high, and four carbides and nitrides that we checked for their high values were 4 to 9 times too high."}, "notes": ["The conductivity is a mean over directions, for the perfect lattice as it is at 0 K, whether or not that survives to this temperature.", "The force constants were fitted to the forces in 54 randomly displaced supercells, without the long-range forces of Born charges, which need a gap.", "In r²SCAN the crystal has no gap, or one of under 0.1 eV. Heat that electrons carry, which is most of a good metal's, is left out, and so is their scattering of phonons. In our test, InAs, InSb and black phosphorus, whose calculated gaps are under 0.1 eV, came within 13% of their measured conductivities. Cu, TiC and θ-TaN came within 15% of the lattice's part in published calculations that have that scattering, but W was 4 times as high. Al was about 2 to 3.5 times as high as published even without it.", "The strongest bonds set the cubic forces' share, which says little of a loosely held atom.", "The carriers' medians are weighted by the heat that each mode carries, and that of the free path needn't be the product of the other two. These medians follow whichever modes still carry the heat, so more scattering can raise them.", "Branches are counted from the lowest at each wavevector.", "The phonons' mesh has 441 wavevectors, and a listed mode's share of the heat is that of all its equivalent wavevectors together. The modes nearest Γ also stand for the longer waves that the mesh misses, so their shares, and those of the lowest frequencies, depend on the mesh.", "Tunnelling between branches is in the conductivity, and is left out of the shares of the heat and of the medians. Tunnelling isn't calculated again for any figure in grains, with one isotope or without four-phonon scattering.", "The grains' walls are taken to scatter every phonon.", "The heat capacity and the diffusivity too are the vibrations' alone.", "The supercells' electrons are smeared by 0.2 eV, which weakens any anomaly that comes from the Fermi surface.", "Wavevectors q are in the reciprocal axes of the conventional cell.", "The values leave out spin–orbit coupling."], "structure": {"cell": {"a": 8.04, "c": 5.426}, "sites": [["Ti", "4d", "1/3", "2/3", 0], ["Ti", "6g", 0.2441, 0, 0.25], ["Sn", "6g", 0.6088, 0, 0.25]], "relaxed_in": "r²SCAN", "starting_structure": "a measured one from the Crystallography Open Database"}, "values": {"conductivity_W_per_m_K": 3.0, "conductivity_by_axis_W_per_m_K": {"a": 2.3, "b": 2.3, "c": 4.3}, "isotopically_pure_conductivity_W_per_m_K": 3.0, "conductivity_in_100_nm_grains_W_per_m_K": 2.5, "lattice_thermal_diffusivity_mm2_per_s": 1.4, "isochoric_heat_capacity_MJ_per_m3_K": 2.14, "heat_carriers": {"median_free_path_nm": 10, "median_speed_km_per_s": 2.2, "median_lifetime_ps": 4.5, "percent_of_heat_capacity_that_carries_half_the_heat": 2.3}, "frequency_below_which_heat_is_carried_cm-1": {"50%": 68, "90%": 191}, "percent_of_heat_by_frequency_cm-1": {"0 to 50": 38, "50 to 100": 32, "100 to 150": 15, "150 to 200": 6, "200 to 250": 4, "250 to 300": 4, "over 300": 2}, "percent_of_heat_by_branch": {"1": 16, "2": 16, "3": 21, "4": 4, "5": 5, "6": 4, "7 to 48": 35}, "modes_that_carry_the_most_heat": [{"branch": 3, "at": "q = (1/7, 0, 0)", "equivalent_wavevectors": 6, "frequency_cm-1": 37, "speed_km_per_s": 5.2, "lifetime_ps": 21, "percent_of_heat": 6.9}, {"branch": 3, "at": "q = (1/7, 0, 1/9)", "equivalent_wavevectors": 12, "frequency_cm-1": 48, "speed_km_per_s": 4.5, "lifetime_ps": 13, "percent_of_heat": 5.7}, {"branch": 2, "at": "q = (1/7, 0, 0)", "equivalent_wavevectors": 6, "frequency_cm-1": 19, "speed_km_per_s": 2.6, "lifetime_ps": 29, "percent_of_heat": 2.5}, {"branch": 2, "at": "q = (1/7, 0, 1/9)", "equivalent_wavevectors": 12, "frequency_cm-1": 33, "speed_km_per_s": 3.3, "lifetime_ps": 10, "percent_of_heat": 2.5}, {"branch": 1, "at": "q = (1/7, 0, 1/9)", "equivalent_wavevectors": 12, "frequency_cm-1": 25, "speed_km_per_s": 2.7, "lifetime_ps": 15, "percent_of_heat": 2.4}, {"branch": 3, "at": "q = (0, 0, 1/9)", "equivalent_wavevectors": 2, "frequency_cm-1": 39, "speed_km_per_s": 5.5, "lifetime_ps": 13, "percent_of_heat": 1.8}, {"branch": 1, "at": "q = (1/7, 0, 0)", "equivalent_wavevectors": 6, "frequency_cm-1": 17, "speed_km_per_s": 2.5, "lifetime_ps": 23, "percent_of_heat": 1.8}, {"branch": 2, "at": "q = (1/7, 1/7, 1/9)", "equivalent_wavevectors": 12, "frequency_cm-1": 43, "speed_km_per_s": 3.2, "lifetime_ps": 8.5, "percent_of_heat": 1.6}], "heat_capacity_weighted_anharmonic_linewidth_percent_of_frequency": 1.7, "cubic_forces_at_classical_thermal_displacements_percent_of_harmonic": 20, "four_phonon_percent_of_heat_carrying_phonons_scattering": 12, "tunnelling_percent_of_conductivity": 10}, "ground_state": {"method": "r²SCAN", "program": "dft", "energy_above_hull_meV_per_atom": 0, "magnetic_order": "none"}, "notes_on_the_results": {"notes": ["The conductivity would be 15% higher without four-phonon scattering, and 1% lower in the relaxation-time approximation.", "Our own correction for the longest sound waves, which phono3py's mesh samples poorly, gives 10% of the conductivity.", "A separate calculation of its harmonic spectrum, by frozen waves, found no imaginary mode at its own wavevectors."]}, "run_times": {"this_property": ["Drawing of randomly displaced supercells: 1 s on 4 vCPUs (Intel Xeon).", "r²SCAN single point, 58 runs: from 37 s (48 atoms, 18 k-points) to 15 min (80 atoms, 36 k-points) on 16 vCPUs, summing to 2.8 h.", "phono3py and FourPhonon, phonon Boltzmann transport with three-phonon scattering and randomly sampled four-phonon processes, after a fit of force constants to given forces (16 atoms, 441 three-phonon q-points): 97 s on 16 vCPUs (Intel Xeon).", "Together these used 46 vCPU-hours."]}}